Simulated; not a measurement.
{"series": "Loss of an alkene from NEtMe in In(NEtMe)Z2, in the gas", "what_changes": "the ligand Z, which stays", "about": "These values are gathered from the members' own records, and the series may have further members that aren't given here. A pair of members is compared in the methods that have both. The methods disagree on it if two put it in opposite orders, each by more than any stated margin, and it's otherwise too close to tell if one is within that margin. Signs are counted likewise. A percentage is null where the mean size is within the margin. Agreement between methods doesn't show that they're right.", "quantities": [{"quantity": "the reaction's enthalpy at 298 K, in kJ/mol", "methods_and_checks": ["Single points, in Gaussian bases, on PBE0-D3(BJ) structures, with shared vibrational and spin–orbit terms. CCSD(T) is in a triple-zeta basis, with MP2's correction to quadruple zeta. A member may never have been made. The check that follows covers only the members that are marked as within it. On 16 measured enthalpies of reductive elimination (of H2, CH4, SiH4 or a halogen, mostly from groups 13 and 14), ωB97M-V is off by a mean of 11 kJ/mol (3.7%), and passes the marks that were set beforehand."], "members": [{"member": "InH2(NEtMe) (Z = H)", "ωB97M-V": 77.9, "PBE0-D3(BJ)": 91.9, "r²SCAN-D4": 84.6, "ωB97M(2)": 81.2, "CCSD(T)": 76.3}, {"member": "InMe2(NEtMe) (Z = Me)", "ωB97M-V": 78.1, "PBE0-D3(BJ)": 92.1, "r²SCAN-D4": 84.4, "ωB97M(2)": 81.5, "CCSD(T)": 76.9}, {"member": "InCl2(NEtMe) (Z = Cl)", "ωB97M-V": 81.8, "PBE0-D3(BJ)": 95.2, "r²SCAN-D4": 87.9, "ωB97M(2)": 84.8, "CCSD(T)": 79.2}, {"member": "In(NEtMe)3 (Z = NEtMe, ethylmethylamido)", "ωB97M-V": 79.1, "PBE0-D3(BJ)": 93.0, "r²SCAN-D4": 85.0, "ωB97M(2)": 81.5, "CCSD(T)": 76.5}], "agreement": {"margin": 4.0, "all methods": {"on_each_member's_sign": {"agree": 4, "disagree": 0}, "on_each_pair's_order": {"agree": 0, "disagree": 0, "too_close_to_tell": 6}}, "PBE0-D3(BJ) against ωB97M-V": {"on_each_member's_sign": {"agree": 4, "disagree": 0}, "on_each_pair's_order": {"agree": 0, "disagree": 0, "too_close_to_tell": 6}, "mean_difference": 13.8, "mean_absolute_difference_as_percent_of_the_mean_size": 17.5, "mean_absolute_difference_in_changes_between_members_as_percent_of_their_mean_size": null}, "r²SCAN-D4 against ωB97M-V": {"on_each_member's_sign": {"agree": 4, "disagree": 0}, "on_each_pair's_order": {"agree": 0, "disagree": 0, "too_close_to_tell": 6}, "mean_difference": 6.25, "mean_absolute_difference_as_percent_of_the_mean_size": 7.9, "mean_absolute_difference_in_changes_between_members_as_percent_of_their_mean_size": null}, "ωB97M(2) against ωB97M-V": {"on_each_member's_sign": {"agree": 4, "disagree": 0}, "on_each_pair's_order": {"agree": 0, "disagree": 0, "too_close_to_tell": 6}, "mean_difference": 3.03, "mean_absolute_difference_as_percent_of_the_mean_size": 3.8, "mean_absolute_difference_in_changes_between_members_as_percent_of_their_mean_size": null}, "CCSD(T) against ωB97M-V": {"on_each_member's_sign": {"agree": 4, "disagree": 0}, "on_each_pair's_order": {"agree": 0, "disagree": 0, "too_close_to_tell": 6}, "mean_difference": -2.0, "mean_absolute_difference_as_percent_of_the_mean_size": 2.5, "mean_absolute_difference_in_changes_between_members_as_percent_of_their_mean_size": null}}}, {"quantity": "the saddle point's enthalpy over the separate reactants at 298 K, in kJ/mol", "methods_and_checks": ["Single points, in Gaussian bases, on PBE0-D3(BJ) structures, with shared vibrational and spin–orbit terms. CCSD(T) is in a triple-zeta basis, with MP2's correction to quadruple zeta. A member may never have been made. The check that follows covers only the members that are marked as within it. A check on 9 measured activation energies (of β-hydride elimination from alkyls of B, Al and Ga, and of the decay of SiH4, Si2H6 and GeH4) missed its marks, as only 5 gave a saddle in PBE0. With ωB97M-V added for such saddles, 9 of the same cases give one, and ωB97M-V is off by a mean of 10 kJ/mol (6.3%), and most on Si2H6, whose saddle lies under its products. Its changes between like molecules are 83% off, and too few are clear for a verdict."], "members": [{"member": "InH2(NEtMe) (Z = H)", "ωB97M-V": 278.3, "PBE0-D3(BJ)": 264.4, "r²SCAN-D4": 257.4, "ωB97M(2)": 279.8, "CCSD(T)": 274.2}, {"member": "InMe2(NEtMe) (Z = Me)", "ωB97M-V": 262.7, "PBE0-D3(BJ)": 252.6, "r²SCAN-D4": 247.3, "ωB97M(2)": 265.4, "CCSD(T)": 261.8}, {"member": "InCl2(NEtMe) (Z = Cl)", "note": "PBE0-D3(BJ) gave no saddle here that could be followed down to both sides, so for this barrier the structures and vibrations of the saddle and the reactants are ωB97M-V's.", "ωB97M-V": 280.3, "PBE0-D3(BJ)": 256.6, "r²SCAN-D4": 242.2, "ωB97M(2)": 276.9, "CCSD(T)": 268.5}, {"member": "In(NEtMe)3 (Z = NEtMe, ethylmethylamido)", "ωB97M-V": 260.4, "PBE0-D3(BJ)": 245.7, "r²SCAN-D4": 235.2, "ωB97M(2)": 258.2, "CCSD(T)": 253.7}], "agreement": {"margin": 4.0, "all methods": {"on_each_member's_sign": {"agree": 4, "disagree": 0}, "on_each_pair's_order": {"agree": 3, "disagree": 1, "too_close_to_tell": 2}}, "PBE0-D3(BJ) against ωB97M-V": {"on_each_member's_sign": {"agree": 4, "disagree": 0}, "on_each_pair's_order": {"agree": 3, "disagree": 0, "too_close_to_tell": 3}, "mean_difference": -15.6, "mean_absolute_difference_as_percent_of_the_mean_size": 5.8, "mean_absolute_difference_in_changes_between_members_as_percent_of_their_mean_size": 55.2}, "r²SCAN-D4 against ωB97M-V": {"on_each_member's_sign": {"agree": 4, "disagree": 0}, "on_each_pair's_order": {"agree": 3, "disagree": 1, "too_close_to_tell": 2}, "mean_difference": -24.9, "mean_absolute_difference_as_percent_of_the_mean_size": 9.2, "mean_absolute_difference_in_changes_between_members_as_percent_of_their_mean_size": 96.1}, "ωB97M(2) against ωB97M-V": {"on_each_member's_sign": {"agree": 4, "disagree": 0}, "on_each_pair's_order": {"agree": 4, "disagree": 0, "too_close_to_tell": 2}, "mean_difference": -0.35, "mean_absolute_difference_as_percent_of_the_mean_size": 0.9, "mean_absolute_difference_in_changes_between_members_as_percent_of_their_mean_size": 29.2}, "CCSD(T) against ωB97M-V": {"on_each_member's_sign": {"agree": 4, "disagree": 0}, "on_each_pair's_order": {"agree": 4, "disagree": 0, "too_close_to_tell": 2}, "mean_difference": -5.88, "mean_absolute_difference_as_percent_of_the_mean_size": 2.2, "mean_absolute_difference_in_changes_between_members_as_percent_of_their_mean_size": 46.9}}}]}